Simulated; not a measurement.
{"formula": "Rb3Cr(O2)4", "space_group": "I-42m", "property": "band gap", "method": {"name": "HSE06, without phonons or spin–orbit coupling", "program": "dft", "known_error": "In our tests on 44 magnetic insulators of 3d metals, HSE06 missed the measured gap, mostly an edge of absorption, by 0.7 eV on average, and was usually too wide."}, "notes": ["Excitations within a partly filled d shell can absorb light far below this gap.", "Coordinates of k are in the reciprocal axes of the conventional cell.", "The remaining notes are on the crystal's structure and ground state.", "r²SCAN can choose the wrong magnetic order, or give one to a crystal that really has none."], "caution": "The crystal's structure or ground state is in some doubt; see the notes after the results.", "structure": {"cell": {"a": 6.979, "c": 7.793}, "sites": [["Rb", "2a", 0, 0, 0], ["Rb", "4d", 0, 0.5, 0.25], ["Cr", "2b", 0, 0, 0.5], ["O", "8i", 0.1288, 0.1288, 0.3245], ["O", "8i", 0.1976, 0.1976, 0.4862]], "relaxed_in": "r²SCAN", "starting_structure": "a calculated one from the Materials Cloud three-dimensional crystals database, as copied in the data set Massive Atomic Diversity"}, "values": {"band_gap_eV": 3.95, "gap_type": "direct", "valence_top_at": "zone-boundary point k = (0.5, 0.5, 0)", "conduction_bottom_at": "zone-boundary point k = (0.5, 0.5, 0)", "least_direct_gap_eV": 3.95}, "ground_state": {"method": "r²SCAN", "program": "dft", "energy_above_hull_meV_per_atom": 231, "band_gap_eV": 2.53, "magnetic_order": "ferromagnetic", "kind_of_order_is_decided_in_this_method": false}, "notes_on_the_results": {"notes": ["Both edges belong to the majority spin.", "The remaining notes are on the crystal's structure and ground state.", "The magnetic order is undecided, since the lowest states are too close to rank with confidence.", "The gap depends on the order: in r²SCAN and on the same k-points, another state, with opposed spins and no net moment, has a gap that is 0.06 eV wider."]}, "run_times": {"this_property": ["HSE06 single point with band energies (12 atoms, 45 k-points, bands at 4 k-points, spin-polarised): 35 s on 16 vCPUs (AMD EPYC)."]}}